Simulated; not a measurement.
{"formula": "HfZrO4", "space_group": "P-1", "property": "doping limits", "method": {"name": "r²SCAN supercells of the charged native defects, at one k-point, corrected for their size, and set against HSE06's band edges, with the energies of some that come near setting a limit from a larger supercell of 144 atoms", "program": "VASP 6.6.1, with our DFT code for the band edges and the permittivity, and pydefect 0.10.1 for the correction", "known_error": "Where two crystals' limits differed by 0.75 eV or more, the one with the lower value had reached the higher measured carrier density in 26 of 26 p-type pairs, mostly against three oxides, and 36 of 47 n-type ones, and in wide gaps the limits can be too hopeful by 0.7 eV or more."}, "notes": ["The limits are from vacancies of Hf, Zr and O; interstitial Hf, Zr and O; the antisites O on Hf, O on Zr, Hf on O and Zr on O. Of the sites of O, only three were calculated. Net charges are in brackets, with any spin. With its electrons paired, each is taken at its usual charges, or, if it has none, at growing charges of both signs, up to one that is too great for it, and beyond 4 only as far as its ions' full charges lead. Unpaired electrons are tried where one of those states has a level for them. A listed state needn't be the defect's stable one anywhere in the gap, and at a high charge may include carriers that the host traps beside it. The supercell has 72 atoms, and its images lie 9.5 Å apart. There, at one mean-value k-point, away from Γ, VASP relaxed 137 defect structures with PBEsol, and then, with r²SCAN, each defect's best at each charge that it held. A relaxation stops, often at its first step in the second functional, once it is predicted to gain under 4 meV more in the first or 8 meV in the second, and that gain is counted. One that runs out of steps may have up to 50 meV left. The size correction (after Kumagai and Oba) uses a static permittivity of 16 to 21 by axis.", "A limit is the Fermi level at which the first of these native defects costs nothing, and says nothing of whether a dopant dissolves or is shallow.", "The remaining notes are on the crystal's structure and ground state.", "The gap in r²SCAN is typically 20 to 30% too narrow, by our tests."], "caution": "Some of these results are doubtful; see the notes after them.", "structure": {"cell": {"a": 5.134, "b": 5.204, "c": 5.313, "alpha": 89.89, "beta": 80.57, "gamma": 89.85}, "sites": [["Hf", "2i", 0.223, 0.4588, 0.2084], ["Zr", "2i", 0.2246, 0.0427, 0.7095], ["O", "2i", 0.0505, 0.7553, 0.9783], ["O", "2i", 0.052, 0.7404, 0.4781], ["O", "2i", 0.429, 0.1673, 0.3436], ["O", "2i", 0.4319, 0.3343, 0.8448]], "relaxed_in": "r²SCAN", "starting_structure": "an ordered model of a disordered alloy, made by putting other elements into a structure from the Materials Project or the Crystallography Open Database and relaxing it with the learned potential PET-OMat"}, "values": {"host_band_gap_eV": 5.38, "p_type_limit_above_valence_band_eV": 0.99, "n_type_limit_below_conduction_band_eV": -0.26, "growth_for_these_limits": "the best for each doping", "are_only_lower_bounds": true}, "ground_state": {"method": "r²SCAN", "program": "our DFT code", "energy_above_hull_meV_per_atom": 0, "magnetic_order": "none"}, "notes_on_the_results": {"notes": ["Aligned by the mean electrostatic potential, HSE06's valence-band top lies 0.69 eV below r²SCAN's, and its conduction-band bottom 0.40 eV above r²SCAN's, whose gap is 4.29 eV with the supercell's settings. These values leave out spin–orbit coupling, which hardly changes the ground state's gap. HSE06 can make a gap this wide too narrow, and both limits too hopeful. In our tests the limits were up to 0.7 eV too hopeful in main-group oxides and nitrides, and the gaps fell shortest in salts, while those of titanates and a tantalate were about right. The chemical potentials are bounded by the crystal's competing phases, calculated in our DFT code with r²SCAN at 0 K, and by O₂ at 1000 K and 1 bar, with free energies from CODATA and the NIST-JANAF tables. Any lower form of its own formula is ignored.", "With r²SCAN, VASP also relaxed the defects that come within 0.2 eV of setting a limit in a larger supercell, of 144 atoms whose images lie 12.4 Å apart, and corrected them likewise. That changed their energies by +0.01 eV for the O vacancy (2+), +0.21 eV for the Zr vacancy (4−), +0.17 eV for the Hf vacancy (4−) and +0.23 eV for O on Zr (6−). The results include those changes, while the structures and the other defects' energies are the first cell's. The first cell alone gave a p-type limit of 1.00 eV and an n-type limit of −0.21 eV. In our tests, doubling the cell once more moved such defects' pinning levels by 0.03 eV on average, either way, and by 0.16 at most.", "p-type limit: 0.99 eV, counted from the valence-band top into the gap. With the Fermi level there, the O vacancy (2+) costs nothing. This is in the growth that favours p-type doping most, with chemical potentials, counted from the elements at 0 K, of −9.21 eV for Hf, −9.03 eV for Zr and −1.10 eV for O, in equilibrium with O₂ gas at 1000 K and 1 bar, solid HfO₂ from the Materials Project and solid ZrO₂ from the Materials Project.", "In that growth, with the Fermi level at the valence-band top, the formation energies, in the order in which the donors would pin it, are −1.98 eV for the O vacancy (2+), −2.77 eV for Hf on O (6+), −2.38 eV for Zr on O (6+), −1.51 eV for interstitial Hf (4+), −1.22 eV for interstitial Zr (4+), 0.57 eV for Hf on O (5+, spin 1/2), 0.70 eV for Zr on O (5+, spin 1/2), 1.73 eV for interstitial Zr (3+, spin 1/2), 1.74 eV for interstitial Hf (3+, spin 1/2), 3.32 eV for Hf on O (4+), 3.67 eV for Zr on O (4+), 1.48 eV for the O vacancy (+, spin 1/2), 6.31 eV for Hf on O (3+, spin 1/2), 6.50 eV for Zr on O (3+, spin 1/2), 10.01 eV for Zr on O (2+), 10.25 eV for Hf on O (2+), 14.04 eV for Zr on O (+, spin 1/2) and 14.45 eV for Hf on O (+, spin 1/2). Around the O vacancy (2+), its nearest Hf (at first 2.04 Å away) moves about 0.25 Å outwards, and its 2 nearest Zr (at first 2.06 to 2.15 Å away) move about 0.2 Å outwards.", "n-type limit: −0.26 eV, counted from the conduction-band bottom into the gap, and so inside the band. Only with the Fermi level there would the Zr vacancy (4−) cost nothing. In a gap this wide, the error in that edge leaves it open whether n-type doping is hindered. This is in the growth that favours n-type doping most, with chemical potentials, counted from the elements at 0 K, of −0.57 eV for Hf, −0.39 eV for Zr and −5.42 eV for O, in equilibrium with solid HfO₂ from the Materials Project, solid ZrO₂ from the Materials Project and solid ZrO (structure by analogy). The limit depends on how stable solid ZrO really is, for which only a predicted structure was used.", "In that growth, with the Fermi level at the conduction-band bottom, the formation energies, in the order in which the acceptors would pin it, are 1.06 eV for the Zr vacancy (4−), 1.13 eV for the Hf vacancy (4−), 2.54 eV for O on Zr (6−), 1.07 eV for interstitial O (2−), 3.33 eV for O on Hf (6−), 5.22 eV for O on Zr (5−, spin 1/2), 5.86 eV for O on Hf (5−, spin 1/2), 4.49 eV for the Zr vacancy (3−, spin 1/2), 4.85 eV for the Hf vacancy (3−, spin 1/2), 6.99 eV for Hf on O (4−), 7.25 eV for O on Hf (4−), 7.26 eV for O on Zr (4−), 6.46 eV for Hf on O (3−, spin 1/2), 5.71 eV for Hf on O (2−), 6.16 eV for Zr on O (2−), 10.20 eV for O on Zr (3−, spin 1/2), 10.67 eV for O on Hf (3−, spin 1/2), 4.31 eV for interstitial O (−, spin 1/2), 5.34 eV for Zr on O (−, spin 1/2), 5.78 eV for Hf on O (−, spin 1/2), 12.99 eV for O on Zr (2−), 13.15 eV for O on Hf (2−), 16.68 eV for O on Zr (−, spin 1/2) and 16.82 eV for O on Hf (−, spin 1/2). Where a defect costs more at a greater charge, by these energies it never takes that charge with the Fermi level in the gap. Around the Zr vacancy (4−), its 7 nearest O (at first 2.05 to 2.27 Å away) move about 0.2 Å outwards.", "O on Hf (2+), O on Hf (+), O on Zr (2+) and O on Zr (+) are left out, since each doesn't hold that charge here, and takes electrons from the valence band or from distant atoms. Zr on O (4−) and Zr on O (3−) are left out, since each doesn't hold that charge here, and gives electrons to the conduction band or to distant atoms. Whether a defect holds a charge was tested only in PBEsol or r²SCAN, so a state that is left out might be held with the Fermi level between r²SCAN's band edge and HSE06's. The n-type limit lies beyond r²SCAN's own band edge, so such a state could pin the Fermi level sooner. A hole or an electron in a wide orbital that is made of a band's own states is taken to move with that band's edge from r²SCAN to HSE06. The formation energies above include that change, which is 0.80 eV for Hf on O (4−) and 0.80 eV for Zr on O (2−).", "A self-trapped electron in the perfect crystal, which isn't counted here, costs nothing with the Fermi level 0.17 eV below the conduction-band bottom, so by this method it pins the Fermi level there first."]}, "run_times": {"this_property": ["Our DFT code, r²SCAN single point (12 atoms, 72 k-points): 6 s on 4 vCPUs (AMD EPYC).", "Our DFT code, HSE06 single point with band energies (12 atoms, 48 k-points, bands at 5 k-points): 41 s on 16 vCPUs (AMD EPYC).", "Our DFT code, r²SCAN single point with band energies (12 atoms, 160 k-points, bands at 4 k-points): 9 s on 4 vCPUs (AMD EPYC).", "Our DFT code, r²SCAN DFPT Γ-point phonons, permittivity and Born charges with their ground state (12 atoms, 72 k-points, further k-points of its own for the field's response): 25 s on 16 vCPUs (AMD EPYC).", "pydefect, finite-size charge corrections, 184 runs: 2 to 3 s each on 4 vCPUs, summing to 6.5 min.", "Its runs, timed or not, include those on the perfect crystal, and any on an element, but not those behind its hull of competing phases."]}}